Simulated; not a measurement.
{"property": "migration barrier of a dopant or an impurity", "host": "Si3N4", "host_structure": "β-phase", "guest": "Mn", "defect": "interstitial Mn", "charge": 0, "unpaired_electrons": 3, "choice_of_charge": "A rough first look in r²SCAN tried the charges +3, +2, +1 and 0, and set aside +3, for which it had no lowest form that held its carriers. This one was taken as the lowest of the rest over part of the gap. It needn't be the stable one at a given Fermi level.", "definition": "The highest point of the lowest path that was found on which the guest can travel without end in at least one direction, counted from the defect's lowest form (a form is a relaxed local minimum), at a fixed charge and spin. As for diffusion in equilibrium, the path needn't pass through that form, though a guest that starts there has to get out of it first. The guest may take a host atom's site while that atom stays beside it (within 3.3 Å for the lowest form, unless the path has a lower one, and about 4.3 Å on the way, or 0.3 Å more in the larger cell). It leaves out the energy to form the defect, and any trapping at others.", "method": "Plane-wave PAW DFT in our DFT code, on the host's r²SCAN lattice, with the supercell fixed and all atoms free. Forms were relaxed from many starts and joined by climbing-image elastic bands, in r²SCAN at 420 eV, in 126 sites with one mean-value k-point. The search then went on from its low forms and hops in 280 sites with the Γ point. In all it took 104 relaxations and 71 bands in r²SCAN. r²SCAN's barrier is from single points on the deciding structures, at 520 eV with one mean-value k-point. HSE06's adds to each of those the change from r²SCAN to HSE06 in the 126-site cell, where both relaxed the forms and the bands. HSE06 had no search of its own. The number of unpaired electrons was held, and a path on which it changes could be lower. There is no zero-point, thermal, spin–orbit or added dispersion term.", "known_errors": "Against measured barriers of interstitials, r²SCAN missed 13 in covalent semiconductors, mostly silicon, by 0.11 eV on average (at worst 0.75 too low); 5 of H, Li and He in TiO₂, SnO₂ and In₂O₃ by 0.42 eV on average (at worst 1.15 too low); and 10 loosely measured ones, most in nitrides, by 0.43 eV on average (at worst 1.15 too low). HSE06 did about as well. None was of a halogen or in HfO₂, ZrO₂ or Al₂O₃, and a measured barrier can include trapping or be along a harder direction. The search can miss a lower form or path. A second one, with other random starts and twice the effort, moved 3 of 97 barriers by over 0.1 eV. VASP, on the same structures, came within 0.02 eV of 18 r²SCAN barriers of closed-shell defects in hosts with a gap, on average, and 0.11 at worst.", "migration_barrier_eV": {"r2SCAN": 0.33, "HSE06": 0.34}, "r2SCAN_barrier_is_for_travel": "along [0 0 1]", "directions": {"about": "These are r²SCAN's as relaxed, and those by extent count from form A. Directions and planes are in the conventional cell, and stand for their equivalents, which together may span more dimensions than one path does. All but the lowest had a lighter search, and so are upper bounds.", "r2SCAN_barriers_by_extent_of_travel_eV": {"along [0 0 1]": 0.34}}, "path": {"about": "Structures and energies here are r²SCAN's as relaxed, before the final single points, and energies count from form A. A letter stands for all of a form's copies by symmetry, and a hop may be taken either way. Up to five of the lowest forms are listed, with those on the path. Other atoms than those named may lie well off their sites.", "forms": {"A": {"r2SCAN_energy_eV": 0.0, "is": "Mn between the sites. Nearest to the guest are 6 N at 2.47 to 2.50 Å and at least 6 Si at 2.74 to 2.79 Å."}, "B": {"r2SCAN_energy_eV": 2.21, "is": "Mn between the sites. Nearest to the guest are 5 N at 1.96 to 2.29 Å and 4 Si at 2.13 to 2.38 Å."}}, "hops": [{"hop": 1, "between": ["A", "A"], "largest_moves": "Mn by 1.4 Å", "r2SCAN_energies_along_it_eV": [0.0, 0.06, 0.34, 0.32, 0.0], "is_the_highest": true, "its_moments_or_occupations_change_on_the_way": true}], "a_sequence_of_hops_that_repeats": [1], "at_the_highest_saddle": "Nearest to the guest are 2 N at 2.19 to 2.30 Å, 1 Si at 2.42 Å and 3 N at 2.55 to 2.73 Å."}, "other_spins_with_energies_over_this_lowest_form": [{"unpaired_electrons": 5, "lowest_form_eV": {"r2SCAN_in_the_smaller_cell": 0.53}, "top_of_its_path_eV": {"r2SCAN_in_the_smaller_cell": 0.6}}], "r2SCAN_as_relaxed_by_sites_in_the_supercell_eV": {"126": 0.33, "280": 0.34, "126, for the larger cell's form and saddle": 0.33}, "structures": {"about": "The cells are the host's r²SCAN ones. The atoms are those within 4.5 Å of the guest, in Å from it, as r²SCAN relaxed them. The saddle needn't lie beside the lowest form.", "space_group": "P6_3/m (176)", "conventional_cell_ang": [[7.605, 0.0, 0.0], [-3.803, 6.587, 0.0], [0.0, 0.0, 2.906]], "supercell_ang": [[0.0, 0.0, 14.528], [15.211, 0.0, 0.0], [-7.606, 13.173, 0.0]], "lowest_form": ["Mn 0.00 0.00 0.00", "N -2.34 0.21 -0.75", "N -0.97 2.14 0.74", "N -1.35 -1.95 0.74", "N 1.39 1.92 -0.74", "N 1.01 -2.16 -0.74", "N 2.38 -0.23 0.74", "Si -2.38 1.12 0.74", "Si -0.20 2.64 -0.74", "Si -2.17 -1.53 -0.75", "Si 2.20 1.50 0.74", "Si 0.24 -2.66 0.74", "Si 2.43 -1.15 -0.74", "N -2.41 0.19 2.21", "N -1.02 2.19 -2.21", "N 1.41 1.99 2.21", "N -1.37 -2.01 -2.21", "N 1.06 -2.21 2.21", "N 2.44 -0.21 -2.21", "Si -2.41 1.15 -2.20", "Si -0.18 2.67 2.20", "Si -2.20 -1.53 2.20", "Si 2.24 1.51 -2.20", "Si 0.22 -2.70 -2.20", "Si 2.45 -1.18 2.20", "N -1.00 2.16 3.64", "N -2.37 0.19 -3.65", "N -1.35 -1.98 3.64", "N 1.39 1.96 -3.64", "N 2.41 -0.22 3.64", "N 1.04 -2.19 -3.64", "N -3.77 2.17 0.73", "N 0.02 4.36 -0.73", "N -3.77 -2.20 -0.73", "N 3.81 2.18 0.73", "N 0.02 -4.39 0.73", "N 3.81 -2.20 -0.73"], "highest_saddle": ["Mn 0.00 0.00 0.00", "N -1.37 -1.69 0.27", "N 2.28 -0.01 0.27", "Si 0.27 -2.38 0.30", "N -1.00 2.33 0.28", "N 1.08 -2.03 -1.24", "N -2.43 0.43 -1.18", "N 1.38 2.17 -1.18", "Si -2.21 -1.30 -1.20", "Si -2.47 1.37 0.28", "Si 2.23 1.75 0.28", "Si 2.44 -0.97 -1.21", "N 1.11 -2.11 1.82", "N -2.44 0.42 1.74", "Si -2.22 -1.30 1.75", "Si -0.22 2.88 -1.19", "Si 2.40 -0.96 1.76", "N 1.40 2.22 1.73", "Si -0.20 2.87 1.74", "N -1.38 -1.78 -2.65", "N 2.41 0.01 -2.65", "Si 0.22 -2.48 -2.65", "N -1.03 2.39 -2.63", "Si -2.43 1.37 -2.64", "Si 2.22 1.73 -2.64", "N -1.36 -1.76 3.19", "N 2.39 0.01 3.19", "Si 0.22 -2.50 3.21", "N -1.02 2.38 3.19", "N 0.01 -4.13 0.28", "Si -2.43 1.37 3.19", "Si 2.22 1.73 3.19", "N -3.81 -1.98 -1.18", "N 3.83 -1.99 -1.17"]}, "warnings_in_any_run_including_those_set_aside": {"cutoff_below_recommended": "The cutoff of 420 eV is below the recommended 500 eV.", "changed_orbitals": "An atom's p, d or f electrons moved to other orbitals or atoms between two SCF runs.", "changed_spin": "The magnetic moment of an atom or the cell changed by 0.4 Bohr magnetons between two SCF runs.", "neb_electronic_states": "The barrier may be based on energies from two different electronic states.", "neb_end_point": "The last end point is at least 0.025 eV higher than another geometry on the same side of the energy maximum, so the barrier from this end point is underestimated.", "barrier_in_doubt": "The path is highest at an end point, so it has no barrier, to the accuracy of force_tolerance."}, "run_times": ["a first look at one charge, with several r²SCAN relaxations side by side, in our DFT code (127 atoms): 750 s on 16 vCPUs (AMD EPYC).", "a stretch of the search, which is many r²SCAN relaxations and elastic bands, in our DFT code, 8 runs (127 to 281 atoms): 2,675 to 7,701 s each on 16 vCPUs (AMD EPYC, Intel Xeon).", "r²SCAN single point, in our DFT code, 6 runs (127 atoms): 23 to 73 s each on 16 vCPUs (AMD EPYC, Intel Xeon).", "r²SCAN single point, at the higher cutoff and on the finer mesh, in our DFT code, 2 runs (281 atoms): 105 to 179 s each on 16 vCPUs (AMD EPYC).", "relaxations in r²SCAN and then in HSE06, in our DFT code (127 atoms): 261 s on 16 vCPUs (AMD EPYC).", "elastic bands in r²SCAN and then in HSE06, with their ends' relaxations, in our DFT code (127 atoms): 4,121 s on 16 vCPUs (AMD EPYC).", "HSE06 single point, in our DFT code (127 atoms): 262 s on 16 vCPUs (AMD EPYC)."]}